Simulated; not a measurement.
{"film": "Mo5Si3", "face": "Mo₅Si₃(110)", "precursor": "Mo(C6H6)2", "co_reactants": ["SiH4"], "abbreviations": {"C6H6": "benzene, C6H6"}, "about": "A calculated cycle of thermal atomic layer deposition (ALD), in growth on one face of the film itself, so it says nothing of nucleation on another material. Its values are calculated, and use a measurement only where they say so. The precursor and the process may never have been tried, and volatility wasn't calculated. * marks an adsorbed species, (g) a gas and (s) a solid. Formulas show which atoms are joined, and no multiple bonds.", "caveat": "In rev-vdW-DF2's tests of this slab with Cl, CO and an adatom, a finer k-mesh than the energies' moved an energy of adsorption by up to 0.01 eV (0.7%), a wider cell (where the site was the same) by 0.010 eV (0.5%), and more held layers by 0.11 eV (5.8%), where the percentages are of those energies' mean size.", "series": ["Thermal ALD on Mo₅Si₃(110) with SiH4, in which the metal's precursor changes", "Thermal ALD on Mo₅Si₃(110) from Mo(C6H6)2, in which the co-reactant changes", "Thermal ALD from Mo(C6H6)2 and SiH4, in which the film or its face changes"], "conditions": "Mo(C6H6)2 at 10 Pa for 2 s, then SiH4 at 100 Pa for 10 s, each followed by 5 s in vacuum.", "method": {"slab": "The slab was cut from the crystal at rev-vdW-DF2's lattice (a = 9.661, c = 4.905 Å), and is 6.8 Å thick, with its lowest 39% of atoms held and Si outermost. In rev-vdW-DF2 it had the lowest surface energy of 18 endings of 3 low-index faces that aren't polar, each in its smallest cell, at chemical potentials midway between those of the film's equilibria with its two neighbouring solids.", "dft": "Plane-wave PAW DFT in our DFT code. Each adsorbed fragment and each step was calculated alone on a slab about 11 to 14 Å wide. Learned potentials proposed poses and paths, and rev-vdW-DF2 gave the structures and the adsorbates' harmonic vibrations. r²SCAN+rVV10, optB88-vdW and RPBE are single points on those. optB88-vdW is close kin to rev-vdW-DF2, so their agreement shows little. RPBE has no dispersion, and can leave a molecule unbound on those structures, which acts as a false barrier to its landing, so its kinetics means little for bulky precursors.", "network": "The steps were listed by rule: the loss of each ligand, the scissions of small fragments, chosen transfers of H and of ligands, and the ways to volatile products. A step outside that list may be faster. A metal complex or silane that any of our cycles doses is taken only in the pose in which it lands, even where a step makes it on the face. Some have a form that is lower by 0.2 to about 2 eV, so such a step can be far too slow. A larger ligand breaks down only by the one or two routes that a rough search with the learned potential PET-MAD found easiest, and takes H in one order. That choice matters: for one Ru precursor, adding other cycles' carbon fragments cut the growth 7 to 600 times, and the precursor's own deposition thousands of times.", "rates": "Harmonic transition-state theory, on the adsorbates' own modes less a saddle's lowest, with those under 50 cm⁻¹ raised to that, and ideal gases with their full entropy. There's no tunnelling, and equivalent paths count once. Diffusion and a molecule's landing in its adsorbed state are assumed to have no barrier. An atom joins or leaves a solid, with no barrier, as a bare adatom. On a flat face a lone one usually lies well above the solid, so the last ligand may leave more easily at a real step or island. A metal atom can also do so with one of the face's O, as at a kink, and in a further run with one halogen. Either can give etching, which may or may not be real. Where DFT's layers of a compound film's own elements, or of Al or Zn, gather into islands, atoms also pass straight between those and the solids, which can speed etching as well as growth, though a step's values are a lone adatom's. Other atoms first have to leave theirs.", "simulation": "Our own mean-field rate equations, with 15 sites a nm² and nothing fitted to measurements, ran from the clean face for up to 100 cycles. Residues can go on building up for thousands, so even a growth that isn't marked as still changing may later fall, or stop. By-products never return, one with a metal, Si or B but no C or H leaves no faster than its vapour pressure in that functional allows (where it isn't also a reactant, and the calculated solids and 100 Pa of O2 can make it up; RPBE's is often many powers of ten above the others', and can give false etching), and the face keeps its structure. In a cycle, residues stay on top and block the face, and a solid that their chemical potentials favour is only noted. The precursor was also run by itself, on the steps that all its cycles on this face share, and once more with its metal's carbides, nitrides, oxides and phosphides free to grow and one atomic layer of the film within reach. Any carbon of its own can also become graphite, with no barrier, in a third such run, and in no other. In those three its own O, and its N except on a nitride, are crowded as its other fragments are. No other solid has a surface of its own, so the model can miss the growth of an oxide that ends a real window. The cycles ended sooner only where they repeated exactly, or were very slow to integrate. Any others are marked as still changing if their deposit varied by over 5% plus 0.005 atoms a nm² in the last 30, unless they swing. A swing's mean can depend on the time steps. The metal and each calculated compound of the film's two elements can grow, with no barrier to nucleation or to mixing, though a bare metal atom reaches a compound only through its pure solid, and one atomic layer of the earlier film can react in each cycle, or in the whole of a reactant's run by itself. Many windows rest on that depth. Si or B that nothing takes up stays adsorbed, so its dose limits itself by assumption. Bare foreign adatoms that are under 1e-20 a site name no solid, unless the face also holds islands of them, or bare carbon chains.", "crowding": "A fragment's binding weakens as in DFT's layers of it, or of one with the same two or more atoms other than H, and steeply beyond the densest, which a small cell can make too sharp for a large ligand. Any other, and NH3, is raised by the layer's spreading pressure times its van der Waals footprint, and if it's volatile by at most its binding. Any attraction in DFT's layers is left out, unless single atoms gather into islands. A gas with a calculated vapour pressure counts as volatile above 1e-4 Pa, a sharp switch that can itself start or stop the growth. Only this cycle's own layers lend their curves, so another cycle on this face may crowd the same fragment differently. A molecule that may lie on top of the layer takes almost no room, so one that evaporates slowly can pile up past a layer. A metal complex's saddle is raised as its reactants are, and any other by the mean of its two sides. There are no hydrogen bonds between unlike species, so NH3 and H2O are hindered too much. In 5678 of our rev-vdW-DF2 calculations of a fragment or a saddle in a layer of another, made after this rule was chosen, the mean rise was 0.52 eV, and 0.80 eV by this rule, whose mean error was 0.50 eV (77% of the rises' mean size). 40% of those layers were of O, CO, Cl or F, and 75% on pure metals. A full layer can jam, since a step's products need their whole size in it, which can give a false lack of growth. Growth can be very sensitive to those sizes: making one residue 7% smaller cut one cycle's a hundredfold, and giving fragments that differ only in H their own sizes, in place of one, moved some onsets by over 200 K, in several functionals alike. The model also assumes that H crowds only H, that bare metal atoms crowd only each other, that a co-reactant's own O, N, halogen, Si, B, Al or Zn species crowd only each other (but for O beside a halide or oxide precursor), and that all the rest crowd each other. In DFT's layers those groups do crowd each other. The assumption stands in for a real layer's defects and for reactions on top of it, so the groups' amounts can add up to more than a real face holds. One further run has a single group. Where a layer was calculated in two cells, and its lone fragment binds more strongly in the wider one than in the narrower, that gain is left out, as is any smaller repulsion."}, "checks_against_measurements": ["This model missed our pass mark against published processes (70% of each outcome right, and temperatures within 50 K, better than guessing their median and 75% in order). So did an earlier version, whose cases guided its changes. It ran at its own doses, on flat faces, and is fitted to no case, but wasn't built blind to any. Growth counted, self-limited or not, at any temperature that the paper tried, unless one foreign solid stayed favoured. The figures are rev-vdW-DF2's. Its new cases are too few for a pass. Of 6 processes that grew the metal, it grew it in 3, but all of those are just old cases with one more dose. In 6 that grew an oxide or a nitride, it grew no metal, but nothing else either. For 7 precursors, its temperatures of decomposition were a mean 219 K from the published ones (42% of the absolute temperature; +162 K with its sign), or 120 K (23%; +40 K) if their carbon can become graphite, against 85 K for guessing their median. Many of the published ones are only upper bounds, and one is disputed. On the old cases, which are no test of the changes, it grew the metal in 19 of the 24 that did (RPBE in 4, and rev-vdW-DF2 in 2 if every adsorbate crowds every other), and wrongly in 3 of the 11 that didn't. It was off by 78 K (16%; +58 K) in 18 lowest reported temperatures of growth, against 47 K for guessing, and by 267 K (50%; +255 K) in 8 of decomposition, or 126 K (24%; +37 K) with graphite, against 86 K. Temperatures outside 50 to 650 °C count as those ends, and without graphite 9 of the 15 precursors didn't decompose below 650 °C. Most of the processes that grew the metal burn the ligands of Ru, Rh or Ir, and none confirms the model's growth from a chloride, or of a silicide or an aluminide.", "The model also missed our pass mark on published processes for Co, Cu, Ni, Pt, W and four nitrides, with no silicide or aluminide among them. They were listed beforehand, but the model was then changed after runs on closely related cycles, and a few weren't calculated. In rev-vdW-DF2 it grew the metal in 13 of 15 that did (7 if every adsorbate crowds every other, and 4 in RPBE), though two of those were only a Cu precursor's own decomposition. The count stayed at 13 until more of nitrogen's steps were added, which made it 14, but that came after these results had been seen, so the gain is no test. It grew the metal in just 2 of 12 more that had been set aside as poorer tests. It grew a conducting nitride in 2 of 10 that did, and only from 450 °C. Of 28 that gave an oxide, another nitride or nothing, it wrongly grew the conductor in 11 (4 with that crowding), and nothing in 14. With O₂ or O₃ as the only co-reactant, all 12 processes of Co, Cu, Ni and W really gave oxides, but it gave the metal in 7. It was off by a mean 122 K (23% of the absolute temperature; +89 K with its sign) in 11 lowest reported temperatures of growth, most of all on the nitrides, against 79 K for guessing their median. In 11 temperatures of decomposition, many only bounds and none on Cu or Ni, it was off by 264 K (51%; +264 K), or 135 K (26%; +84 K) with graphite, against 66 K. Those figures count as 650 °C the 2 that didn't grow below that, and the 7 that didn't decompose (1 with graphite).", "Against the tabulated enthalpies of 26 whole reactions of 12 precursors (halides, carbonyls and RuO₄), for each molecule of precursor, the mean absolute error was 1.57 eV (47% of the mean size) in rev-vdW-DF2, 1.59 (47%) in r²SCAN+rVV10, 1.94 (57%) in optB88-vdW and 1.76 (52%) in RPBE. Every one was too far uphill in every method, so the methods' spread doesn't show this error. VASP repeated three of them in all but RPBE, and was a further 0.05 to 0.36 eV uphill (2% to 13% of the error). In rev-vdW-DF2, 93 differences between them of over 0.3 eV (5.1 on average) were 15% off, and 95% had the right sign. So rev-vdW-DF2 missed our pass mark (0.5 eV and 15%). For 3 that burn two precursors' ligands, the mean absolute error was 5.53 eV (8.9% of the mean size) in rev-vdW-DF2, 4.46 (7.1%) in r²SCAN+rVV10, 5.67 (9.1%) in optB88-vdW and 4.88 (7.8%) in RPBE. So rev-vdW-DF2 missed our pass mark (the same).", "Against 15 barriers of small molecules on Ru, Rh, Ir and NiAl, derived from measurements (three are those of functionals that match molecular beams, one of them RPBE), the mean absolute error was 0.41 eV (46% of the mean size) in rev-vdW-DF2, 0.50 (55%) in r²SCAN+rVV10, 0.35 (39%) in optB88-vdW and 0.16 (18%) in RPBE. On average rev-vdW-DF2 put the 7 from the gas 0.56 eV (77%) too low, the 5 splittings on the surface 0.29 eV (31%) too low and the 3 recombinations 0.28 eV (22%) too high. In rev-vdW-DF2, 29 differences between them of over 0.2 eV (0.87 on average) were 58% off, and 86% had the right sign. So rev-vdW-DF2 missed our pass mark (0.2 eV and 25%, with differences under 50% off and 85% right in sign). RPBE met it. Trends between faces are barely tested. No measured case had a halogen, a precursor or a large ligand, or was on Mo or a silicide.", "Against 9 binding energies of H, O and small molecules on Ru, Rh and Ir, derived from measurements, the mean absolute error was 0.33 eV (29% of the mean size) in rev-vdW-DF2, 0.49 (43%) in r²SCAN+rVV10, 0.33 (29%) in optB88-vdW and 0.29 (25%) in RPBE. In rev-vdW-DF2, all of them were too strong. RPBE's error is mostly that of NH₃ and two alkanes, which it binds too weakly or not at all. In rev-vdW-DF2, 7 differences between them of over 0.2 eV (0.61 on average) were 25% off, and 100% had the right sign. So rev-vdW-DF2 missed our pass mark (0.2 eV and 25%, with differences under 50% off and 85% right in sign). Trends between faces are barely tested. No measured case had a halogen, a precursor or a large ligand, or was on Mo or a compound."], "this_network": {"fragments": 44, "steps": {"with a saddle": 50, "with no saddle on their lowest proposed path": 1, "with an estimated top": 3}, "layers": 11}, "how_steps_are_given": "Each functional's list is the reaction energy and the barrier (electronic, in eV), and log10 of the rate constant per second at 200, 300 and 400 °C. All are for the bare face, and count from reactants that lie apart, so crowding changes them. A rate is the constant times each reactant's coverage, and a landing's is for one site at its dose's pressure. The bonds and the prefactor are rev-vdW-DF2's, and the prefactor goes with the electronic barrier at 300 °C. The lists of fastest steps rank only scissions, chosen transfers and desorption, and not additions or most other reverse steps, which may be faster.", "cycle": {"simulation": "rev-vdW-DF2's at 400 °C", "outcome": "no growth of Mo5Si3, with solid SiC favoured", "route": "A closed route for one unit of film, which doesn't run at any useful rate. It's pieced together from the commonest steps in any of that simulation's cycles, with a preference for taking up a co-reactant and for ordinary by-products.", "net": {"reaction": "5 Mo(C6H6)2(g) + 3 SiH4(g) → Mo5Si3(s) + 10 C6H6(g) + 6 H2(g)", "electronic energy, and free energy at 200, 300 and 400 °C with each gas at 1 bar, in eV": {"rev-vdW-DF2": [-11.02, -16.39, -17.48, -18.57], "r²SCAN+rVV10": [-11.11, -16.49, -17.57, -18.67], "optB88-vdW": [-10.87, -16.25, -17.33, -18.43], "RPBE": [-12.23, -17.61, -18.7, -19.79]}, "agreement": "The functionals agree on the sign at 300 °C, where they differ by up to 1.37 eV, or 8% of its mean size.", "by_other_methods": {"about": "Enthalpy at 298 K, partly from measurement. The gases and the solid's free atoms are in each method, in Gaussians, with rev-vdW-DF2's vibrations. The atoms condense by their elements' measured enthalpies of sublimation (CRC Handbook, 2000), and a compound forms from its elements in rev-vdW-DF2. It has no spin–orbit coupling, whose lowering of a heavy atom would put deposition further downhill. No rate or simulation uses it. Against the tabulated enthalpies of 12 reductions of gaseous halides and oxides by H₂, the mean absolute error was 0.46 eV (20% of the mean size) in ωB97M-V, 0.55 (23%) in ωB97M(2) and 0.35 (15%) in CCSD(T). So ωB97M-V missed our pass mark (0.5 eV and 15%). On the 26 reactions by which the slabs' methods were checked, the mean absolute error was 0.72 eV (21% of the mean size) in ωB97M-V, 0.85 (25%) in ωB97M(2) and 0.32 (9.4%) in CCSD(T). On the 3 that burn ligands, the mean absolute error was 1.68 eV (2.7% of the mean size) in ωB97M-V, 1.68 (2.7%) in ωB97M(2) and 0.32 (2.1%) in CCSD(T) (on the 1 that gave a value). No scored case had Rh or Ir.", "enthalpy_at_25_°C_eV": {"CCSD(T)": -12.12, "ωB97M-V": -14.33, "ωB97M(2)": -10.01}}}, "doses": [{"dose": "Mo(C6H6)2", "sum": "5 Mo(C6H6)2(g) + 3 Si* → Mo5Si3(s) + 5 C6H6(g) + 5 cyclo[CCCHCHCHCH]* + 5 H2(g)", "steps": [{"step": "Mo(C6H6)2(g) → Mo(C6H6)2*", "times": "5", "rev-vdW-DF2": [-1.07, 0.0, 3.7, 3.7, 3.6], "r²SCAN+rVV10": [-1.21, 0.0, 3.7, 3.7, 3.6], "optB88-vdW": [-1.2, 0.0, 3.7, 3.7, 3.6], "RPBE": [-0.16, 0.0, 1.2, 1.1, 1.2]}, {"step": "Mo(C6H6)2* → Mo(cyclo[CCHCHCHCHCH])(C6H6)* + H*", "times": "5", "rev-vdW-DF2": [-1.98, 0.72, 6.5, 7.6, 8.3], "r²SCAN+rVV10": [-2.07, 0.8, 5.7, 6.8, 7.7], "optB88-vdW": [-1.93, 0.85, 5.1, 6.4, 7.3], "RPBE": [-1.09, 1.42, -0.9, 1.4, 3.1], "bonds_at_the_saddle": "C–H 1.62 Å", "log10_prefactor": 13.9}, {"step": "Mo(cyclo[CCHCHCHCHCH])(C6H6)* → Mo(C6H6)* + cyclo[CCHCHCHCHCH]*", "times": "5", "rev-vdW-DF2": [-0.61, 0.69, 5.5, 6.7, 7.6], "r²SCAN+rVV10": [-0.64, 0.78, 4.6, 6.0, 7.0], "optB88-vdW": [-0.58, 0.74, 4.9, 6.3, 7.2], "RPBE": [-0.71, 0.98, 2.4, 4.2, 5.4], "bonds_at_the_saddle": "Mo–C 2.70 Å", "log10_prefactor": 12.8}, {"step": "Mo(C6H6)* → Mo* + C6H6*", "times": "5", "note": "Its top isn't a converged saddle, but is held where a learned potential's was.", "rev-vdW-DF2": [2.45, 2.54, -13.1, -8.5, -5.4], "r²SCAN+rVV10": [2.55, 2.65, -14.1, -9.4, -6.1], "optB88-vdW": [2.47, 2.47, -13.2, -8.7, -5.5], "RPBE": [2.66, 2.66, -15.3, -10.4, -6.9], "log10_prefactor": 13.8}, {"step": "C6H6* → C6H6(g)", "times": "5", "rev-vdW-DF2": [0.53, 0.53, 11.9, 12.8, 13.1], "r²SCAN+rVV10": [0.62, 0.62, 10.9, 12.0, 12.8], "optB88-vdW": [0.42, 0.42, 13.0, 13.1, 13.1], "RPBE": [-0.87, 0.0, 13.0, 13.1, 13.1], "log10_prefactor": 17.5}, {"step": "cyclo[CCHCHCHCHCH]* → cyclo[CCCHCHCHCH]* + H*", "times": "5", "rev-vdW-DF2": [-0.53, 0.77, 5.6, 6.8, 7.7], "r²SCAN+rVV10": [-0.67, 0.8, 5.3, 6.6, 7.5], "optB88-vdW": [-0.5, 0.88, 4.5, 5.9, 6.9], "RPBE": [-0.46, 1.06, 2.6, 4.3, 5.5], "bonds_at_the_saddle": "C–H 1.56 Å", "log10_prefactor": 13.6}, {"step": "2 H* → H2*", "times": "5", "note": "Its top is the highest of several saddles.", "rev-vdW-DF2": [1.01, 1.18, 2.1, 4.3, 6.0], "r²SCAN+rVV10": [1.17, 1.29, 0.9, 3.4, 5.2], "optB88-vdW": [0.96, 1.14, 2.5, 4.7, 6.3], "RPBE": [0.86, 1.11, 2.8, 5.0, 6.5], "bonds_at_the_saddle": "H–H 0.76 Å", "log10_prefactor": 14.8}, {"step": "H2* → H2(g)", "times": "5", "rev-vdW-DF2": [0.06, 0.06, 11.4, 11.4, 11.3], "r²SCAN+rVV10": [0.05, 0.05, 11.5, 11.4, 11.4], "optB88-vdW": [0.07, 0.07, 11.3, 11.2, 11.2], "RPBE": [-0.01, 0.0, 12.2, 12.0, 11.8], "log10_prefactor": 11.9}, {"step": "Mo* → Mo(s)", "times": "5", "reaction_energy_eV": {"rev-vdW-DF2": -1.62, "r²SCAN+rVV10": -1.6, "optB88-vdW": -1.6, "RPBE": -1.41}}, {"step": "3 Mo(s) + Si* → Mo3Si(s)", "times": "5/3", "reaction_energy_eV": {"rev-vdW-DF2": -1.43, "r²SCAN+rVV10": -1.61, "optB88-vdW": -1.33, "RPBE": -1.43}}, {"step": "5/4 Mo3Si(s) + Si* → 3/4 Mo5Si3(s)", "times": "4/3", "reaction_energy_eV": {"rev-vdW-DF2": -0.93, "r²SCAN+rVV10": -1.01, "optB88-vdW": -0.9, "RPBE": -0.94}}]}, {"dose": "SiH4", "sum": "5 cyclo[CCCHCHCHCH]* + 3 SiH4(g) → 5 C6H6(g) + H2(g) + 3 Si*", "steps": [{"step": "SiH4(g) → SiH4*", "times": "3", "rev-vdW-DF2": [-1.12, 0.0, 5.2, 5.1, 5.1], "r²SCAN+rVV10": [-1.26, 0.0, 5.2, 5.1, 5.1], "optB88-vdW": [-1.0, 0.0, 5.2, 5.1, 5.1], "RPBE": [-0.52, 0.0, 5.2, 5.1, 5.1]}, {"step": "SiH4* → SiH3* + H*, with no saddle by assumption", "times": "3", "note": "Many starts of SiH4* fell apart as they relaxed on the learned potential PET-MAD, so the simulation lets it split and rejoin with no saddle, beside any path that has one. DFT didn't test that.", "reaction_energy_eV": {"rev-vdW-DF2": -0.72, "r²SCAN+rVV10": -0.73, "optB88-vdW": -0.76, "RPBE": -0.71}}, {"step": "SiH3* → SiH2* + H*", "times": "3", "rev-vdW-DF2": [0.0, 0.61, 6.9, 7.9, 8.7], "r²SCAN+rVV10": [0.0, 0.59, 7.1, 8.1, 8.8], "optB88-vdW": [0.0, 0.64, 6.5, 7.6, 8.4], "RPBE": [0.01, 0.56, 7.4, 8.3, 9.0], "bonds_at_the_saddle": "Si–H 1.83 Å", "log10_prefactor": 13.3}, {"step": "SiH2* → SiH* + H*", "times": "3", "rev-vdW-DF2": [-0.3, 0.32, 9.5, 10.0, 10.4], "r²SCAN+rVV10": [-0.38, 0.19, 10.9, 11.2, 11.4], "optB88-vdW": [-0.24, 0.39, 8.8, 9.4, 9.9], "RPBE": [-0.25, 0.24, 10.3, 10.7, 10.9], "bonds_at_the_saddle": "Si–H 1.88 Å", "log10_prefactor": 12.8}, {"step": "SiH* → Si* + H*", "times": "3", "rev-vdW-DF2": [0.0, 0.35, 9.8, 10.4, 10.8], "r²SCAN+rVV10": [0.0, 0.4, 9.2, 9.9, 10.4], "optB88-vdW": [0.08, 0.36, 9.7, 10.3, 10.7], "RPBE": [-0.04, 0.26, 10.7, 11.2, 11.5], "bonds_at_the_saddle": "Si–H 2.01 Å", "log10_prefactor": 13.5}, {"step": "cyclo[CCCHCHCHCH]* + H* → cyclo[CCHCHCHCHCH]*", "times": "5", "rev-vdW-DF2": [0.53, 1.3, -0.6, 1.8, 3.5], "r²SCAN+rVV10": [0.67, 1.48, -2.4, 0.3, 2.2], "optB88-vdW": [0.5, 1.38, -1.3, 1.2, 3.0], "RPBE": [0.46, 1.52, -2.9, -0.1, 1.9], "bonds_at_the_saddle": "C–H 1.56 Å", "log10_prefactor": 13.3}, {"step": "cyclo[CCHCHCHCHCH]* + H* → C6H6*", "times": "5", "rev-vdW-DF2": [0.29, 0.98, 2.6, 4.4, 5.7], "r²SCAN+rVV10": [0.28, 1.05, 1.9, 3.8, 5.1], "optB88-vdW": [0.43, 1.05, 1.9, 3.8, 5.1], "RPBE": [0.61, 1.09, 1.5, 3.4, 4.9], "bonds_at_the_saddle": "C–H 1.64 Å", "log10_prefactor": 13.0}, {"step": "C6H6* → C6H6(g)", "times": "5", "values": "as above"}, {"step": "2 H* → H2*", "values": "as above"}, {"step": "H2* → H2(g)", "values": "as above"}]}]}, "competing_reactions": {"fastest_steps_of_each_reactant_and_ligand": {"Mo(C6H6)2*": [{"step": "Mo(C6H6)2* → Mo(C6H6)2(g)", "rev-vdW-DF2": [1.07, 1.07, 5.8, 7.6, 8.8], "r²SCAN+rVV10": [1.21, 1.21, 4.3, 6.3, 7.7], "optB88-vdW": [1.2, 1.2, 4.4, 6.4, 7.8], "RPBE": [0.16, 0.16, 13.0, 13.1, 13.1], "log10_prefactor": 17.0}, {"step": "Mo(C6H6)2* → Mo(cyclo[CCHCHCHCHCH])(C6H6)* + H*", "values": "as above"}, {"step": "Mo(C6H6)2* → Mo(C6H6)* + C6H6*", "note": "Its top isn't a converged saddle, but is held where a learned potential's was.", "rev-vdW-DF2": [-2.3, -9.4, -5.4, -2.6], "r²SCAN+rVV10": [-2.44, 2.39, -10.9, -6.6, -3.6], "optB88-vdW": [-2.07, 2.28, -9.7, -5.6, -2.8], "RPBE": [-1.19, 2.82, -15.5, -10.4, -6.9], "log10_prefactor": 14.4}], "SiH4*": [{"step": "SiH4* → SiH3* + H*, with no saddle by assumption", "values": "as above"}, {"step": "SiH4* → SiH3* + H*", "note": "Its top isn't a converged saddle, but is held where a learned potential's was.", "rev-vdW-DF2": [-0.72, 0.2, 10.9, 11.3, 11.6], "r²SCAN+rVV10": [-0.73, 0.23, 10.6, 11.1, 11.4], "optB88-vdW": [-0.76, 0.16, 11.4, 11.7, 11.9], "RPBE": [-0.71, 0.22, 10.7, 11.1, 11.4], "log10_prefactor": 13.1}, {"step": "SiH4* → SiH4(g)", "rev-vdW-DF2": [1.12, 1.12, 4.3, 6.3, 7.6], "r²SCAN+rVV10": [1.26, 1.26, 2.8, 5.1, 6.6], "optB88-vdW": [1.0, 1.0, 5.6, 7.3, 8.5], "RPBE": [0.52, 0.52, 10.7, 11.6, 12.2], "log10_prefactor": 16.1}], "C6H6*": [{"step": "C6H6* → C6H6(g)", "values": "as above"}, {"step": "C6H6* → cyclo[CCHCHCHCHCH]* + H*", "rev-vdW-DF2": [-0.29, 0.69, 7.8, 9.0, 9.8], "r²SCAN+rVV10": [-0.28, 0.77, 6.9, 8.2, 9.2], "optB88-vdW": [-0.43, 0.61, 8.6, 9.6, 10.4], "RPBE": [-0.61, 0.48, 10.0, 10.8, 11.4], "bonds_at_the_saddle": "C–H 1.64 Å", "log10_prefactor": 15.0}]}, "the_precursor_alone": {"about": "One dose and purge of the precursor on the clean face at 400 °C, in rev-vdW-DF2's simulation.", "gases_given_off_less_taken_up_per_nm2": {"H2(g)": 2.1, "Mo(C6H6)2(g)": -1.7}, "left_on_each_nm2": {"cyclo[CCCHCHCHCH]*": 1.7, "Mo(C6H6)*": 0.89, "Mo(cyclo[CCHCHCHCHCH])*": 0.82}, "one_of_its_routes": "Mo(C6H6)2(g) → Mo(C6H6)* + cyclo[CCCHCHCHCH]* + H2(g)", "steps": [{"step": "Mo(C6H6)2(g) → Mo(C6H6)2*", "values": "as above"}, {"step": "Mo(C6H6)2* → Mo(cyclo[CCHCHCHCHCH])(C6H6)* + H*", "values": "as above"}, {"step": "Mo(cyclo[CCHCHCHCHCH])(C6H6)* → Mo(C6H6)* + cyclo[CCHCHCHCHCH]*", "values": "as above"}, {"step": "cyclo[CCHCHCHCHCH]* → cyclo[CCCHCHCHCH]* + H*", "values": "as above"}, {"step": "2 H* → H2*", "values": "as above"}, {"step": "H2* → H2(g)", "values": "as above"}]}, "by_thermodynamics": {"about": "Each reactant's most favourable overall reaction by itself or with the film, whatever its rate, among the calculated solids and this network's gases, by rev-vdW-DF2's free energy at 300 °C.", "Mo(C6H6)2": {"reaction": "22/7 Mo5Si3(s) + Mo(C6H6)2(g) → 33/7 MoSi2(s) + 12 MoC(s) + 6 H2(g)", "electronic energy, and free energy at 200, 300 and 400 °C with each gas at 1 bar, in eV": {"rev-vdW-DF2": [-4.18, -7.85, -8.28, -8.75], "r²SCAN+rVV10": [-3.21, -6.88, -7.31, -7.78], "optB88-vdW": [-3.65, -7.32, -7.76, -8.23], "RPBE": [0.17, -3.5, -3.94, -4.4]}, "agreement": "The functionals agree on the sign at 300 °C, where they differ by up to 4.34 eV, or 64% of its mean size."}, "SiH4": {"reaction": "1/7 Mo5Si3(s) + SiH4(g) → 5/7 MoSi2(s) + 2 H2(g)", "electronic energy, and free energy at 200, 300 and 400 °C with each gas at 1 bar, in eV": {"rev-vdW-DF2": [-0.77, -1.26, -1.35, -1.44], "r²SCAN+rVV10": [-0.77, -1.25, -1.34, -1.44], "optB88-vdW": [-0.55, -1.04, -1.13, -1.22], "RPBE": [-0.56, -1.04, -1.13, -1.23]}, "agreement": "The functionals agree on the sign at 300 °C, where they differ by up to 0.22 eV, or 18% of its mean size."}}, "decomposition_in_the_gas": {"method": "Single points in Gaussian bases in our DFT code, on PBE0-D3(BJ) structures, for the single steps that a search with the learned potential OrbMol-v2 found likeliest. Saddles have transition-state theory's rates, and bonds that break without one a ceiling, from rejoining at every collision. The rates are for 10 Pa of the vapour in 100 Pa of N2, and are forward ones alone, so less is lost where the products rejoin. Surfaces, chains and routes of several steps aren't counted, and can be far faster. Against 5 measured rates of silanes' and aluminium alkyls' eliminations at high pressure, the rates were off by a mean factor of 18.1 in ωB97M-V, 19.8 in PBE0-D3(BJ) and 86.0 in r²SCAN-D4. As free-energy barriers, in ωB97M-V, 8 differences between them of over 0.2 eV (0.68 on average) were 29% off, and 100% had the right sign. So ωB97M-V missed our pass mark (tenfold, with differences under 50% off and 85% right in sign). No transition metal's rate was checked, nor the slowing at low pressure. These rates aren't in the simulation.", "Mo(C6H6)2": {"fastest_at_400_°C": "Mo(C6H6)2 → Mo(C6H6) + C6H6", "doubts": ["Some of these results are doubtful; see the notes after them."], "log10 of a ceiling on the calculated channels' forward rate per second at 200, 300 and 400 °C": {"ωB97M-V": [-17.1, -10.8, -6.5], "PBE0-D3(BJ)": [-18.5, -12.0, -7.5], "r²SCAN-D4": [-19.0, -12.4, -7.8], "ωB97M(2)": [-22.4, -15.2, -10.2], "CCSD(T)": [-21.3, -14.3, -9.4]}, "notes_on_the_results": {"doubts": ["ωB97M-V's energy of Mo(C6H6)2 → Mo(C6H6) + C6H6 is 38 kJ/mol below CCSD(T)'s 370 (both electronic), so the main value is unsure."]}}, "SiH4": {"fastest_at_400_°C": "SiH4 → SiH2 + H2", "doubts": ["This molecule is one of the check's. At 837 °C and high pressure, ωB97M-V's rate for single molecules is 7.4 times too slow."], "log10 of the calculated channels' forward rate per second at 200, 300 and 400 °C": {"ωB97M-V": [-13.9, -9.4, -6.3], "PBE0-D3(BJ)": [-14.8, -10.2, -6.9], "r²SCAN-D4": [-15.2, -10.5, -7.2], "ωB97M(2)": [-14.9, -10.2, -7.0], "CCSD(T)": [-14.4, -9.8, -6.7]}}}}, "simulated_growth": {"about": "Simulated every 25 °C. Growth is the metal's atoms a nm² in the last cycle, and counts from 0.15. It's unlimited, as in chemical vapour deposition, if it's over 30 or if a dose of the precursor by itself still deposits over a quarter as much after 200 to 1,900 s of it, on the shared steps, which lack any traps or routes that this cycle's add. That deposit may then still be changing, by tenfold or more. What one reactant deposits otherwise is named at about that share, and etching is a net loss of the metal. Such rates assume an endless supply of gas. Self-limited growth needn't be saturated, since the cycle may clear the residues that stop a reactant by itself. A window is where growth is self-limited, the metal's share of the deposit is within 9 at.% of the film's, the precursor doesn't go on depositing with its residues, and no foreign solid is named. One is named only if it's favoured at the end of every dose (in unlimited growth, of the precursor's), among the elements and the incomplete set of compounds, nearly all binary, that were calculated. The face also has to hold over one atom a nm² of each of its foreign elements, even if only in whole ligands, so a solid may be favoured within a window too. Of several, the one that gains most for each of its atoms is named, though another may be more stable. All four functionals put every checked deposition from a halide, a carbonyl or RuO4 too far uphill, by about half of its enthalpy's mean size, so a lack of growth, or etching, may be false even where they agree.", "doubt": "The precursor's carbon has no sink in the model's main runs, so any that stays shuts the face, and limits the growth by assumption. A lack of deposition by the precursor alone, or a window's upper end, is therefore no sign that it's stable. In the other limit, if its carbon can also become graphite with no barrier, which may be too easy, the precursor alone first goes on depositing at 500 °C in rev-vdW-DF2. Only bare C atoms and chains become graphite, so any other fragments can jam the face, and delay that by over 100 K. ", "rev-vdW-DF2": {"outcomes": {"50 to 100 °C": "no growth of Mo5Si3", "125 to 650 °C": "no growth of Mo5Si3, with solid SiC favoured"}, "°C": [100, 150, 200, 250, 300, 350, 400], "Mo in a cycle": [0, 0, 0, 0, 0, 0, 0.0068], "Si in a cycle": [0, 0, 0, 0, 0, 0, 0.014], "Mo from the precursor alone, with no sink for its carbon": [0, 0, 0, 0, 0, 0, 0], "Mo from the precursor alone, if its residues can form solids, and its carbon graphite, with no barrier": [0, 0, 0, 0, 0, 0, 0], "still_changing_in_the_last_cycle": "425 °C", "C left in broken ligands by its first dose": [10, 10, 10, 10, 11, 12, 15], "at_400_°C_where_the_cycles_give_no_growth": {"left_on_each_nm2": {"Si*": 18, "cyclo[CCCHCHCHCH]*": 2.7, "Mo(cyclo[CCHCHCHCHCH])*": 0.84, "Mo(C6H6)*": 0.21}, "most_limiting_step": "The face is still slowly filling with C, of which the doses remove less than they bring."}}, "r²SCAN+rVV10": {"outcomes": {"50 to 125 °C": "no growth of Mo5Si3", "150 to 650 °C": "no growth of Mo5Si3, with solid SiC favoured"}, "°C": [100, 150, 200, 250, 300, 350, 400], "Mo in a cycle": [0, 0, 0, 0, 0, 0, 0], "Si in a cycle": [0, 0, 0, 0, 0, 0, 0], "Mo from the precursor alone, with no sink for its carbon": [0, 0, 0, 0, 0, 0, 0], "Mo from the precursor alone, if its residues can form solids, and its carbon graphite, with no barrier": [0, 0, 0, 0, 0, 0, 0], "still_changing_in_the_last_cycle": "475 to 500 °C", "C left in broken ligands by its first dose": [10, 10, 10, 10, 10, 11, 13], "at_400_°C_where_the_cycles_give_no_growth": {"left_on_each_nm2": {"Si*": 18, "cyclo[CCCHCHCHCH]*": 1.8, "Mo(cyclo[CCHCHCHCHCH])*": 1.5, "Mo(C6H6)*": 0.26}, "most_limiting_step": "Mo(cyclo[CCHCHCHCHCH])* → Mo* + cyclo[CCHCHCHCHCH]*, in the dose and purge of SiH4. Its barrier on the bare face is 2.52 eV. Made ten times faster both ways, it raises the growth a few cycles later from 0.00026 to 0.0022, the most of 2 tried that pile up no residue. Over the last 20 of 200 more cycles the mean growth is 0.0016 with that haste, and 0.00026 without. It makes a bare adatom, which real growth may not need."}}, "optB88-vdW": {"outcomes": {"50 to 100 °C": "no growth of Mo5Si3", "125 to 650 °C": "no growth of Mo5Si3, with solid SiC favoured"}, "°C": [100, 150, 200, 250, 300, 350, 400], "Mo in a cycle": [0, 0, 0, 0, 0, 0.0068, 0], "Si in a cycle": [0, 0, 0, 0, 0, 0.014, 0], "Mo from the precursor alone, with no sink for its carbon": [0, 0, 0, 0, 0, 0, 0.027], "Mo from the precursor alone, if its residues can form solids, and its carbon graphite, with no barrier": [0, 0, 0, 0, 0, 0, 0.027], "still_changing_in_the_last_cycle": "375 °C", "C left in broken ligands by its first dose": [10, 10, 10, 10, 11, 12, 13], "at_400_°C_where_the_cycles_give_no_growth": {"left_on_each_nm2": {"Si*": 18, "cyclo[CCCHCHCHCH]*": 4.2}, "most_limiting_step": "The face is still slowly filling with C, of which the doses remove less than they bring."}}, "RPBE": {"outcomes": {"50 to 650 °C": "no growth of Mo5Si3"}, "°C": [100, 150, 200, 250, 300, 350, 400], "Mo in a cycle": [0, 0, 0, 0, 0, 0, 0], "Si in a cycle": [0, 0, 0, 0, 0, 0, 0], "Mo from the precursor alone, with no sink for its carbon": [0, 0, 0, 0, 0, 0, 0], "Mo from the precursor alone, if its residues can form solids, and its carbon graphite, with no barrier": [0, 0, 0, 0, 0, 0, 0], "C left in broken ligands by its first dose": [0, 0, 0, 0, 0, 0, 0], "at_400_°C_where_the_cycles_give_no_growth": {"left_on_each_nm2": {"Si*": 18}, "most_limiting_step": "Mo(C6H6)2* → Mo(cyclo[CCHCHCHCHCH])(C6H6)* + H*, in the dose and purge of Mo(C6H6)2. Its barrier on the bare face is 1.42 eV. Made ten times faster both ways, it raises the growth a few cycles later from 4e-08 to 1.2e-07, the most of 14 tried that pile up no residue. Over the last 20 of 200 more cycles the mean growth is 4e-07 with that haste, and 4e-08 without."}}, "rev-vdW-DF2, if every adsorbate crowds every other": {"50 to 150 °C": "no growth of Mo5Si3", "175 to 500 °C": "no growth of Mo5Si3, with solid SiC favoured", "525 to 650 °C": "no growth of Mo5Si3, with solid C favoured"}}, "one_simulated_cycle": {"about": "Cycle 100 of rev-vdW-DF2's simulation at 400 °C, on each nm². Only the largest amounts are given.", "doses": [{"dose": "Mo(C6H6)2", "gases_given_off_less_taken_up": {"H2(g)": 0.0098}, "left_after_its_purge": {"Si*": 18, "cyclo[CCCHCHCHCH]*": 2.7, "Mo(cyclo[CCHCHCHCHCH])*": 0.86, "Mo(C6H6)*": 0.19}, "change_in_solids": {}}, {"dose": "SiH4", "gases_given_off_less_taken_up": {"H2(g)": 0.024, "SiH4(g)": -0.014}, "left_after_its_purge": {"Si*": 18, "cyclo[CCCHCHCHCH]*": 2.7, "Mo(cyclo[CCHCHCHCHCH])*": 0.84, "Mo(C6H6)*": 0.21}, "change_in_solids": {}}], "atoms_still_piling_up_in_each_cycle": {"C": 0.015}}, "simulated_window_up_to_400_°C": {"rev-vdW-DF2": "none", "r²SCAN+rVV10": "none", "optB88-vdW": "none", "RPBE": "none", "agreement": "No functional has one.", "rev-vdW-DF2, if every adsorbate crowds every other": "none"}}